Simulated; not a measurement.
{"formula": "ScAlO3", "space_group": "Pnma", "property": "the elastic constants, and the bulk, shear and Young's moduli", "method": {"name": "small strains, starting from the crystal as relaxed in SCAN", "program": "VASP 6.6.1", "run_in": "SCAN", "as_run": ["VASP strained the relaxed crystal, in SCAN."], "in_general": "The cell is strained slightly along each independent direction, its atoms are relaxed, and the elastic constants are read from the stresses, in the ground state's own method and magnetic order. The moduli are Hill's means for a dense polycrystal at 0 K. They say how a perfect crystal gives at first, and nothing of when it yields or breaks. Our DFT code, VASP or ABINIT gives the forces and stresses, and our own scripts fit the constants to them. Outside our DFT code they also relax the atoms, and they correct VASP's stress for its cutoff."}, "notes": ["VASP strained the relaxed crystal, in SCAN."], "values": {"bulk_modulus_in_GPa": 236, "shear_modulus_in_GPa": 136, "Young's_modulus_in_GPa": 342}, "structure": {"cell": {"a": 5.215, "b": 7.191, "c": 4.919}, "sites": [["Sc", "4c", 0.0696, 0.25, 0.4787], ["Al", "4a", 0, 0, 0], ["O", "4c", 0.4551, 0.25, 0.6202], ["O", "8d", 0.1944, 0.5611, 0.6907]], "relaxed_in": "SCAN", "starting_structure": "a measured one from the Crystallography Open Database"}, "notes_on_the_results": {"notes": ["Elastic constants in GPa (atoms relaxed under strains of about 1%, x along a and y in the plane of a and b): C₁₁ = 474, C₁₂ = 159, C₁₃ = 142, C₂₂ = 348, C₂₃ = 147, C₃₃ = 419, C₄₄ = 131, C₅₅ = 123, C₆₆ = 170.", "A polycrystal, by Hill's mean: bulk modulus 236 GPa, shear modulus 136 GPa, Young's modulus 342 GPa, Poisson's ratio 0.26."]}, "run_times": {"this_calculation": ["The learned potential PET-OMat, finite-difference Hessian to precondition DFT's relaxation, 7 runs (20 atoms): 12 to 18 s each on 4 vCPUs (AMD EPYC), summing to 1.9 min.", "VASP, SCAN relaxation in a fixed cell for the elastic constants, 7 runs (20 atoms, 96 k-points): from 5.5 min (4 steps) to 14 min (6 steps) on 16 vCPUs, summing to 57 min.", "Together these used 15 vCPU-hours."]}}